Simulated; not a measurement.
{"formula": "YCu3O4", "space_group": "Pm-3n", "property": "electron–phonon coupling and superconductivity", "method": {"name": "An attempt at harmonic phonons and their coupling to the electrons by linear response in r²SCAN, without spin–orbit coupling, and then at the isotropic Eliashberg equations, with an assumed μ* of 0.13, the conventional value (arXiv:cond-mat/9604124), which we take at the phonons' root mean square energy", "program": "dft", "known_error": "In our tests on 39 superconductors it gave 0.3 to 5.5 times the measured transition temperature, and typically 1.3 times, on 20 its λ was typically 1.5 times the value inferred from experiment, and a few metals that hardly superconduct, or don't, got transitions of up to 12 K."}, "notes": ["The remaining notes are on the crystal's structure and ground state.", "r²SCAN binds monovalent Cu in oxides too weakly against divalent Cu and the metal, by about 0.1 eV for each Cu atom in our test against measurement. So it makes Cu₂O unstable against CuO and Cu, though the real one is stable.", "Without a U, r²SCAN can turn an insulating oxide or halide with moments into a metal.", "r²SCAN can give a metal moments that are too large, or that the real one lacks, and can choose the wrong order."], "caution": "Some of these results are doubtful; see the notes after them.", "structure": {"cell": {"a": 5.595}, "sites": [["Y", "2a", 0, 0, 0], ["Cu", "6c", 0.25, 0, 0.5], ["O", "8e", 0.25, 0.25, 0.25]], "relaxed_in": "r²SCAN", "starting_structure": "a calculated one from the Alexandria database"}, "values": {"electron_phonon_coupling_lambda": null, "superconducting_temperature_K": null}, "ground_state": {"method": "r²SCAN", "program": "dft", "energy_above_hull_meV_per_atom": 69, "magnetic_order": "antiferromagnetic"}, "notes_on_the_results": {"notes": ["No value is given. The ground state has moments, which a run in PBEsol didn't keep, and this calculation is of the crystal without them.", "The run's numbers follow all the same. They may be far off.", "The DFT code relaxed the crystal again in r²SCAN, where its volume is 0.2% smaller. Linear response gave its harmonic phonons and their coupling to the electrons, on a mesh that stands for a supercell 11 Å wide. The electrons' smearing of 0.4 eV, with which the phonons were calculated, can hide a weak charge-density wave. For the sums over the Fermi surface, the phonons and their coupling were interpolated onto a much denser mesh.", "Coupling: λ = 0.28, with 0.42 states per eV per atom at r²SCAN's Fermi level. The phonons that couple have a logarithmic mean of 29.5 meV and a root mean square of 39.1 meV, so λ⟨ω²⟩ = 436 meV². That product goes inversely as the mass of the atoms that move, so it weighs light atoms most, and compares the strength of scattering only between crystals of like masses. The highest phonon is 63.6 meV.", "Phonons under 40.9 meV give half of λ. By wavevector, the 47% of the zone that couples most strongly gives half. The three lowest of the 48 branches give 10%. By the atoms that move, Y gives 0.03, Cu gives 0.10 and O gives 0.15.", "Transition: the isotropic Eliashberg equations give none down to 0.1 K with an assumed repulsion of μ* = 0.13, or even 0.10.", "The coupling makes the electrons 1 + λ = 1.28 times as heavy, and with that their heat capacity over the temperature is γ = 10.21 mJ/(mol K²) per formula unit. The bands alone give a plasma energy of E = 2.5 eV and a Fermi speed of v = 0.25 × 10⁶ m/s, in the mean over directions. With no isotropic transition, no gap, penetration depth or coherence length is given.", "With an eighth of the points on the mesh for the Fermi surface, λ comes out within 1%. The full mesh's density of states is within 3% of the converged one. The phonons' own mesh wasn't refined.", "The remaining notes are on the crystal's structure and ground state.", "In its magnetic order, a distortion shifts atoms by up to 0.02 Å, which is averaged out in the structure that is given."]}, "run_times": {"this_property": ["r²SCAN single point, 2 runs (16 atoms): 6 s (54 k-points) and 12 s (500 k-points) on 4 vCPUs (Intel Xeon).", "r²SCAN relaxation (16 atoms, 256 k-points, 4 steps): 5 s on 16 vCPUs (AMD EPYC).", "r²SCAN DFPT electron–phonon coupling with its ground state, Boltzmann resistivity and Eliashberg equations (16 atoms, 6×6×6 k-mesh, 2×2×2 q-mesh, 16×16×16 fine k- and q-mesh): 13 min on 60 vCPUs (Intel Xeon).", "Together these used 13 vCPU-hours."]}}